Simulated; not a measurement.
{"formula": "Ag3SiS4", "space_group": "I-42m", "property": "relaxed structure and formation energy", "method": {"name": "r²SCAN", "program": "dft", "known_error": "On compounds other than oxides and halides in our tests, it missed measured formation enthalpies by 0.06 eV per atom and volumes by 1.6% on average. Its competing phases and elements may have used one too. Put on one zero, their energies agreed within 0.13 meV per atom in nine of ten, but about one magnetic run in fifty ended in another state."}, "notes": ["A learned potential took the relaxation's first steps, and DFT finished it. No distortion of lower symmetry was looked for, except any that an order of spins or orbitals brings, so the crystal may be unstable against one.", "The hull is built from a list of measured and predicted phases of these elements, in the same method. Most of those were relaxed by a learned potential and then loosely by DFT, which in a few left the potential's cell as it was.", "In our tests the cohesive energies of 22 transition metals missed by 0.4 eV per atom on average, and a compound carries its elements' errors in proportion.", "The states at the Fermi level are averaged over about 0.1 eV.", "A label such as Ag1 counts that element's sites, in the structure's order.", "The formation energy is relative to fcc Ag, diamond Si and orthorhombic S₈.", "Our list of phases has no other structure of this formula, so none was compared."], "structure": {"cell": {"a": 5.604, "c": 11.065}, "sites": [["Ag", "2a", 0, 0, 0], ["Ag", "4d", 0, 0.5, 0.25], ["Si", "2b", 0, 0, 0.5], ["S", "8i", 0.2194, 0.2194, 0.389]], "relaxed_in": "r²SCAN", "before_relaxation": {"source": "a calculated one from the Open Quantum Materials Database", "space_group": "I-42m", "cell": {"a": 5.628, "c": 11.2}, "sites": [["Ag", "2a", 0, 0, 0], ["Ag", "4d", 0, 0.5, 0.25], ["Si", "2b", 0, 0, 0.5], ["S", "8i", 0.2196, 0.2196, 0.389]]}}, "values": {"formation_energy_eV_per_atom": -0.359, "energy_above_hull_meV_per_atom": 30, "cohesive_energy_eV_per_atom": 3.5, "band_gap_eV": 0.0, "states_at_fermi_level_per_eV_per_atom": 0.91, "unenhanced_sommerfeld_coefficient_mJ_per_K2_per_mol_of_atoms": 2.14, "density_g_per_cm3": 4.59, "volume_Å3_per_atom": 21.71, "magnetic_order": "none", "dimensions_of_bonding": 3, "is_polar": false, "nearest_neighbours_Å": {"Si–S": 2.13, "Ag–S": 2.52}, "neighbours": {"Ag1": "4 S at 2.54 Å [AgS₄ tetrahedron, angles 104 to 122°]", "Ag2": "4 S at 2.52 Å [AgS₄ tetrahedron, angles 105 to 112°]", "Si": "4 S at 2.13 Å [SiS₄ tetrahedron]", "S": "1 Si at 2.13 Å and 3 Ag (2 at 2.52 and 1 at 2.54 Å)"}, "shortest_distances_of_other_pairs_Å": {"Ag–Ag": 3.94, "Ag–Si": 3.94}, "lowest_mixture_of_other_formulas": [{"formula": "Ag10Si3S11", "space_group": "P-1", "share_of_atoms": 0.9, "formation_energy_eV_per_atom": -0.4, "structure_is_from": "the Materials Project"}, {"formula": "S", "share_of_atoms": 0.062}, {"formula": "SiS2", "space_group": "Ibam", "share_of_atoms": 0.037, "formation_energy_eV_per_atom": -0.759, "structure_is_from": "the Materials Project"}], "energy_above_that_mixture_meV_per_atom": 30}, "notes_on_the_results": {"notes": ["Through its 4 S, each Ag shares corners with 8 Ag (Ag–S–Ag 102 to 104°) and 4 Si. Through its 4 S, Si shares corners with 12 Ag.", "The relaxed crystal is itself among the listed phases, one from OQMD.", "No lower state came from starting with parallel or opposed spins."]}, "run_times": {"relaxation_and_ground_state": ["The learned potential PET-MAD, first guess at the structure, which DFT may not use (8 atoms): 13 s on 4 vCPUs (AMD EPYC).", "r²SCAN single point, 9 runs (8 atoms): from 8 s (200 k-points, light settings) to 25 s (200 k-points, spin-polarised, light settings) on 4 vCPUs (AMD EPYC), summing to 2.4 min.", "r²SCAN single point, 3 runs (16 atoms, spin-polarised, light settings): from 13 s (100 k-points) to 22 s (128 k-points) on 16 vCPUs (AMD EPYC), summing to 48 s.", "r²SCAN relaxation (8 atoms, 245 k-points, 5 steps): 16 s on 4 vCPUs (AMD EPYC).", "r²SCAN single point with band energies (8 atoms, 245 k-points, bands at 114 k-points): 21 s on 4 vCPUs (AMD EPYC).", "Together these used 26 vCPU-minutes."]}}